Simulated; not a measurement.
{"formula": "MnAu", "space_group": "P4/mmm", "property": "altermagnetism and spin splitting", "method": {"name": "r²SCAN", "program": "dft", "known_error": "Its classing of a given order agreed with a second analysis for all 137 antiferromagnets in our tests, so it is as sure as the calculated order and structure."}, "notes": ["These values belong to the calculated collinear order, which may well not be the real one, and another order would have others.", "In the calculated order, spins are opposed in all of the Mn–Mn pairs at 3.06 Å and in none at 3.28 Å. The real crystal's pattern can be another.", "The values leave out spin–orbit coupling.", "The remaining notes are on the crystal's structure and ground state.", "r²SCAN can give a metal moments that are too large, or that the real one lacks, and can choose the wrong order.", "r²SCAN's large moments on Mn made several metals' volumes over 5% too large in our tests."], "values": {"is_altermagnet": false, "largest_spin_moment_within_a_sphere_μB": 4.21}, "measured": ["Measured: ordered moment 4.2 μB (body-centred tetragonal, c/a < 1, for Mn).", "Measured: ordered moment 3.5 μB (distorted CsCl type, for Mn).", "Measured: ordered moment 4.6 μB (CsCl type, tetragonally distorted at room temperature, for Mn, extrapolated to 0 K)."], "structure": {"cell": {"a": 3.279, "c": 3.061}, "sites": [["Mn", "1a", 0, 0, 0], ["Au", "1d", 0.5, 0.5, 0.5]], "relaxed_in": "r²SCAN", "starting_structure": "a calculated one from the Alexandria database"}, "ground_state": {"method": "r²SCAN", "program": "dft", "energy_above_hull_meV_per_atom": 0, "magnetic_order": "antiferromagnetic"}, "notes_on_the_results": {"notes": ["It isn't an altermagnet, since a translation takes one spin's atoms to the other's, which makes the two spins' bands the same at every k-point. None of the orders that were searched is one.", "The remaining notes are on the crystal's structure and ground state.", "The crystal's relaxation began in space group Pmma with 4 atoms in the primitive cell, and ended within 0.03 Å of the higher symmetry of space group P4/mmm."]}}